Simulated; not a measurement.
{"formula": "Rh4Zn3Ge", "space_group": "R-3m", "property": "relaxed structure and formation energy", "method": {"name": "r²SCAN", "program": "dft", "known_error": "On alloys and other crystals with few anions or none in our tests, it missed measured formation enthalpies by 0.05 eV per atom and volumes by 1.5% on average. Its competing phases and elements may have used any of our builds. Put on one zero, their energies agreed within 0.13 meV per atom in nine of ten, but about one magnetic run in fifty ended in another state."}, "notes": ["A learned potential took the relaxation's first steps, and DFT finished it. No distortion of lower symmetry was looked for, except any that an order of spins or orbitals brings, so the crystal may be unstable against one.", "The hull is built from a list of measured and predicted phases of these elements, in the same method. Most of those were relaxed by a learned potential and then loosely by DFT, which in a few left the potential's cell as it was.", "In our tests the cohesive energies of 22 transition metals missed by 0.4 eV per atom on average, and a compound carries its elements' errors in proportion.", "The states at the Fermi level are averaged over about 0.1 eV.", "A label such as Rh1 counts that element's sites, in the structure's order.", "The formation energy is relative to fcc Rh, hcp Zn and diamond Ge."], "structure": {"cell": {"a": 4.229, "c": 20.66}, "sites": [["Rh", "6c", 0, 0, 0.1282], ["Rh", "6c", 0, 0, 0.3789], ["Zn", "3a", 0, 0, 0], ["Zn", "6c", 0, 0, 0.2547], ["Ge", "3b", 0, 0, 0.5]], "relaxed_in": "r²SCAN", "before_relaxation": {"source": "a guess, made by putting other elements into another crystal's structure, and relaxing or resizing it with learned potentials", "space_group": "R-3m", "cell": {"a": 4.232, "c": 20.677}, "sites": [["Rh", "6c", 0, 0, 0.1283], ["Rh", "6c", 0, 0, 0.379], ["Zn", "3a", 0, 0, 0], ["Zn", "6c", 0, 0, 0.2547], ["Ge", "3b", 0, 0, 0.5]]}}, "values": {"formation_energy_eV_per_atom": -0.561, "energy_above_hull_meV_per_atom": 0, "cohesive_energy_eV_per_atom": 4.32, "band_gap_eV": 0.0, "states_at_fermi_level_per_eV_per_atom": 0.28, "unenhanced_sommerfeld_coefficient_mJ_per_K2_per_mol_of_atoms": 0.66, "density_g_per_cm3": 10.59, "volume_Å3_per_atom": 13.33, "magnetic_order": "none", "dimensions_of_bonding": 3, "is_polar": false, "nearest_neighbours_Å": {"Rh–Ge": 2.5, "Rh–Zn": 2.54}, "neighbours": {"Rh1": "3 Ge at 2.57 Å, 5 Zn (1 at 2.61 and 4 at 2.65 Å) and 6 Rh (3 at 2.91 and 3 at 2.98 Å)", "Rh2": "1 Ge at 2.50 Å, 7 Zn (3 at 2.54, 1 at 2.56 and 3 at 2.62 Å) and 6 Rh (3 at 2.98 and 3 at 3.08 Å)", "Zn1": "8 Rh (6 at 2.62 and 2 at 2.65 Å) and 6 Zn at 2.93 Å", "Zn2": "8 Rh at 2.54 to 2.65 Å and 3 Zn at 2.93 Å", "Ge": "8 Rh (2 at 2.50 and 6 at 2.57 Å) [cube]"}, "shortest_distances_of_other_pairs_Å": {"Zn–Ge": 3.04}, "lowest_mixture_of_other_formulas": [{"formula": "Rh6Zn5Ge", "space_group": "Cmmm", "share_of_atoms": 0.5, "formation_energy_eV_per_atom": -0.528, "structure_is_from": "Alexandria"}, {"formula": "Rh3Zn2Ge", "space_group": "P-3m1", "share_of_atoms": 0.5, "formation_energy_eV_per_atom": -0.575, "structure_is_by_analogy": true}], "energy_above_that_mixture_meV_per_atom": -10}, "notes_on_the_results": {"notes": ["Another structure of this formula, one from OQMD in space group P4/mmm, lies 11 meV per atom above the crystal.", "The relaxed crystal is itself among the listed phases, one built by analogy with a form of Rh₄Zn₃In.", "No lower state came from starting with parallel spins."]}, "run_times": {"relaxation_and_ground_state": ["The learned potential PET-MAD, first guess at the structure, which DFT may not use (8 atoms): 11 s on 4 vCPUs (AMD EPYC).", "r²SCAN single point, 5 runs (8 atoms): from 8 s (108 k-points, spin-polarised) to 28 s (864 k-points) on 4 vCPUs (AMD EPYC), summing to 98 s.", "r²SCAN relaxation (8 atoms, 392 k-points, 5 steps): 14 s on 4 vCPUs (AMD EPYC).", "r²SCAN single point with band energies (8 atoms, 500 k-points, bands at 213 k-points): 7 s on 16 vCPUs (Intel Xeon).", "Together these used 10 vCPU-minutes."]}}